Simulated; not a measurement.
{"formula": "MgWO4", "space_group": "P2/c", "property": "barrier to an ion's migration", "of": {"ion": "O", "charge": -2, "mechanism": "vacancy", "path": "the easiest"}, "method": {"name": "r²SCAN in a supercell, on paths from nudged elastic bands in the learned potential PET-MAD", "program": "The DFT code, with UPET 0.3.1 and ASE 3.30 for the paths", "known_error": "For doubly charged ions in crystals without moments we have compared only four barriers with measurements, which plain r²SCAN missed by 0.1 to 0.3 eV, three of them too low."}, "notes": ["The barrier is the least energy, above the lowest form of one isolated vacancy, at which the hops that were found join into an endless path. The energy to make the vacancy, its binding to other defects, and zero-point motion are left out.", "The supercell has 48 atoms and repeats every 8.8 Å, with the crystal's lattice held. The vacancy is made by removing O²⁻, against a uniform background charge, so no polaron goes with it.", "The potential's own values come from structures that the learned potential PET-MAD relaxed and DFT didn't. The potential was trained on r²SCAN, and has no notion of charge.", "The limiting hop is that of DFT's path, and needn't be the one that sets the potential's own barrier.", "An element's sites are numbered in the order in which the structure lists them.", "Fixed settings of the search for hops, unless a run says otherwise: BFGS relaxes the defect's forms to 0.015 eV/Å or for 150 steps, whichever comes first. A band starts with 5 to 9 images between its ends, and has springs of 1 eV/Å² and the improved tangent. FIRE moves it to 0.3 eV/Å or for 25 steps, and then, with its top image climbing and looser limits for the others, to 0.04 eV/Å or for 80 steps. A band that passes a resting place is split there. A top image that hasn't settled is then moved on its own, by BFGS. A hop is given up if its ends relax to other places, if over 0.12 eV/Å is left on its top image, or if an atom jumps over 2.2 Å between images. In a larger cell BFGS relaxes each form and saddle to 0.01 eV/Å or for 110 steps, with a saddle kept from moving along its band. Any band still running 120 minutes into the search is stopped, and so is any relaxation at 180 minutes.", "Fixed settings of DFT's correction of a hop: it takes up to 10 quasi-Newton steps, which start from the potential's force constants and move no atom over 0.2 Å. They end once the next is predicted to change the energy by under 0.02 eV, or 0.06 after the last that is allowed, and that change is added. A saddle whose first forces reach 0.15 eV/Å (rms) is also tested by a step off it.", "The values leave out spin–orbit coupling.", "The remaining notes are on the crystal's structure and ground state.", "In a wide-gap oxide of Ti, V, Nb, Ta, Mo or W, the gap in r²SCAN is typically 0 to 15% below the measured edge of absorption, by our tests."], "caution": "Some of these results are doubtful; see the notes after them.", "values": {"barrier_eV": 1.26, "path_crosses_the_crystal": "along c", "hops_calculated_in_DFT": [{"between": "O2 and O1", "length_Å": 2.76, "saddle_above_the_lowest_form_eV": 0.79}, {"between": "O1 and O1", "length_Å": 2.82, "direction": "in the ac plane", "saddle_above_the_lowest_form_eV": 1.26}, {"between": "O2 and O1", "length_Å": 2.82, "saddle_above_the_lowest_form_eV": 1.34}, {"between": "O2 and O2", "length_Å": 2.75, "direction": "in the bc plane", "saddle_above_the_lowest_form_eV": 1.37}, {"between": "O2 and O1", "length_Å": 2.77, "saddle_above_the_lowest_form_eV": 1.55}, {"between": "O2 and O2", "length_Å": 2.72, "direction": "in the ac plane", "saddle_above_the_lowest_form_eV": 1.58}], "energy_above_the_lowest_form_eV": {"O2": 0.0, "O1": 0.29}, "neighbours_of_the_moving_ion": {"at_the_limiting_saddle": "1 W at 1.73 Å and 4 O at 2.52 to 2.65 Å", "nearest_other_atom_there": "Mg at 2.76 Å", "nearest_W_there_had_they_not_moved": "1.34 Å", "nearest_W_when_it_is_on_its_lattice_site": "1 at 1.79 Å"}, "by_the_learned_potential_alone": {"barrier_without_size_correction_eV": 1.22, "energies_along_the_limiting_hop_without_size_correction_eV": [0.2, 0.55, 1.1, 1.37, 1.08, 0.55, 0.21], "limiting_hop_bows_by_Å": 0.3}}, "structure": {"cell": {"a": 4.685, "b": 5.687, "c": 4.923, "beta": 90.5}, "sites": [["Mg", "2e", 0, 0.1712, 0.25], ["W", "2f", 0.5, 0.6827, 0.25], ["O", "4g", 0.243, 0.1229, 0.5995], ["O", "4g", 0.284, 0.3925, 0.0634]], "relaxed_in": "r²SCAN", "starting_structure": "a measured one from the Crystallography Open Database"}, "ground_state": {"method": "r²SCAN", "program": "dft", "energy_above_hull_meV_per_atom": 0, "magnetic_order": "none"}, "notes_on_the_results": {"notes": ["As the potential relaxes it in this supercell, without DFT, the vacancy is lowest at O2. It is 0.20 eV higher at O1.", "The path also needs 1 other kind of hop, with a lower saddle, which this calculation left to the potential.", "The barrier isn't corrected for the strain between the defect and its periodic copies, which is often worth 0.1 eV. The potential's correction, from a cell of 288 atoms (15.0 Å), wasn't applied, since its energies, on structures that it relaxed and DFT didn't, shift there against each other by up to 0.38 eV, which is more than strain would explain, so the cell's size may matter more than usual. By a sum over point charges, the charge's interaction with its copies makes the barrier too high by about 0.9 eV divided by the static permittivity, which wasn't calculated.", "On the potential's vacancy and saddle, r²SCAN found forces of 1.01 eV/Å (rms). Relaxing them in r²SCAN moved atoms by up to 0.26 Å. That took 4 steps for the vacancy and 2 steps for the saddle.", "By the potential alone, on structures that it relaxed and with its size corrections, joining hops into one network in the bc plane takes 1.1 eV more than its own easiest path.", "Joining hops into one network in all three directions takes 2.72 eV, by a calculation that rests partly on structures which only the potential relaxed.", "In the supercell the potential has 1.37 eV for the saddle that limits its own easiest path, and on the same structures, with no atom moved, a second potential, PET-OMat, has 1.17 eV.", "The search follows a limited number of forms and hops, and can miss a lower path. Of 21 candidate hops, 15 were followed to a saddle.", "The remaining notes are on the crystal's structure and ground state.", "Only estimates put some other structures of this formula higher, so one may still be lower. They rest partly on a stored DFT result in the DFT code's r²SCAN, and partly on a structure that a learned potential relaxed, and DFT didn't."]}, "run_times": {"this_property": ["The learned potential PET-MAD, relaxations and nudged elastic bands for a vacancy's hops (47 atoms, at least 15 paths, minima and saddles relaxed again with 287 atoms): 16 min on 16 vCPUs (AMD EPYC).", "The learned potential PET-MAD, finite-difference Hessian to precondition DFT's steps, 8 runs (47 atoms): 42 to 62 s each on 4 vCPUs (AMD EPYC), summing to 7.1 min.", "r²SCAN single point, 46 runs (47 atoms, 1 k-point, charged cell): 9 to 33 s each on 4 vCPUs, summing to 17 min.", "Together these used 5.7 vCPU-hours."]}}